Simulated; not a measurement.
{"material": "amorphous Ta₆₄Zr₂₂Si₁₄ oxide", "family": "optical oxide films and glasses", "design": {"base": "Ta", "second": "Si", "second_percent": 14, "third": "Zr", "third_percent": 22, "fourth": null, "fourth_percent": 0}, "nominal_atomic_percent": {"O": 69.88, "Si": 4.22, "Ta": 19.28, "Zr": 6.63}, "method": "One cell of this glass, which learned potentials quenched from the melt and DFT then relaxed. One cell's values scatter about the glass's. Springs kept the hot anions from pairing. So fast a quench leaves more disorder than a real glass has, and the composition may really crystallise or unmix. VASP then calculated the cells in r²SCAN+rVV10 at one k-point, without spin. A cell counts as relaxed if no force is over 0.15 eV/Å. A learned potential proposes how the ions follow a strain or a field, and directions in which it slides are pinned. That can leave one cell's modulus a fifth too high. The moduli are Voigt's averages, an upper bound. Neighbours are counted within 1.32 times the cation's usual distance to its three nearest anions, and their means are over the cations. The mean bond length averages each kind of bond's median. The formation energy is from the elements' crystals and molecules, whose runs had their own cutoff and k-meshes, with no correction. The electrons' responses are plain r²SCAN's. The spectrum is of independent electrons on a finer mesh, with the empty bands raised by HSE06's shift. Tauc's line is fitted where α is 30,000 to 200,000 per cm, and no gap is given where it ends well below the cells' lowest transitions. The index is at 633 nm, from ε∞ in a finite field, with that spectrum's dispersion.", "check_against_measurements": {"summary": "Against measurements on dense films and bulk glasses of oxides and oxynitrides, this method's mean error, and its root-mean-square error in a change, were: density 1% low and 5% (45 cases); Young's modulus 18% low and 21% (29 cases); index 1% high and 3% (34 cases); dielectric constant κ 3% low and 37% (76 cases); Tauc gap 13% low and 23% (31 cases, and 1 with no value). Over amorphous materials of all sorts, they were 1% high and 2% for 50 bond lengths, and 1% high and 13% for 53 coordination numbers. No formation energy or thermal conductivity was compared.", "properties": {"density": {"bar": "met", "least_change_taken_as_resolved": "12%"}, "Young's modulus": {"bar": "missed, with an error in a change of 21% (23% among films), against a bar of 11% and 64% for predicting no change", "least_change_taken_as_resolved": "26%"}, "refractive index": {"bar": "missed, with an error in a change of 4.1% among films, against a bar of 3.5% and 19% for predicting no change", "least_change_taken_as_resolved": "7%"}, "dielectric constant κ": {"bar": "missed, with an error in a change of 37% (45% among films), against a bar of 15% and 90% for predicting no change", "least_change_taken_as_resolved": "57%"}, "Tauc gap": {"bar": "missed, with an error in a change of 23%, against a bar of 9% and 39% for predicting no change", "least_change_taken_as_resolved": "26%"}, "mean bond length": {"bar": "missed, with an error in a change of 2.7% among films, against a bar of 2% and 22% for predicting no change", "least_change_taken_as_resolved": "4%"}, "mean coordination number": {"bar": "missed, with an error in a change of 13% (15% among films), against a bar of 10% and 69% for predicting no change", "least_change_taken_as_resolved": "17%"}}}, "atoms_in_the_cell": {"O": 72, "Si": 5, "Ta": 20, "Zr": 6}, "density_g_per_cm3": 6.668, "youngs_modulus_gpa": 83.666, "mean_coordination": 5.581, "mean_bond_length_angstrom": 1.962, "formation_energy_ev_per_atom": -3.122, "bulk_modulus_gpa": 83.616, "shear_modulus_gpa": 31.377, "failures": [], "structure_from_the_learned_potential": {"cubic_cell_side_angstrom": 11.198, "positions_angstrom": {"O": [[6.409, 2.263, 0.631], [9.233, 9.207, 9.097], [9.516, 4.969, 4.473], [6.599, 8.738, 0.71], [9.048, 7.673, 3.391], [10.582, 10.487, 3.06], [0.254, 8.288, 1.333], [8.475, 2.273, 4.295], [10.449, 3.976, 10.237], [10.288, 0.003, 7.693], [2.719, 2.777, 5.393], [10.552, 2.45, 8.08], [4.17, 8.123, 3.771], [9.253, 9.601, 0.602], [6.869, 4.224, 5.942], [5.926, 6.299, 9.416], [8.675, 1.208, 9.484], [2.113, 6.707, 11.186], [2.748, 8.451, 6.251], [3.702, 4.016, 1.995], [0.841, 6.388, 6.571], [9.448, 7.173, 6.039], [7.294, 6.449, 4.744], [6.606, 9.009, 9.427], [1.911, 9.637, 8.319], [6.036, 1.977, 4.085], [1.036, 8.706, 4.285], [4.231, 8.318, 10.132], [8.866, 2.631, 1.813], [6.595, 11.163, 10.608], [0.063, 8.997, 6.768], [1.924, 6.552, 2.974], [8.421, 4.937, 0.837], [8.223, 1.645, 6.998], [10.801, 1.016, 4.794], [1.485, 11.008, 5.912], [10.467, 5.679, 1.88], [5.531, 1.917, 8.916], [4.609, 9.575, 7.682], [1.218, 4.385, 1.071], [3.904, 3.645, 7.666], [9.798, 4.847, 7.714], [1.773, 10.533, 1.502], [7.077, 8.458, 6.612], [6.826, 4.089, 2.683], [0.213, 10.416, 10.377], [0.318, 7.793, 9.044], [2.187, 1.377, 3.408], [10.588, 0.921, 1.224], [3.997, 10.885, 5.256], [3.913, 0.001, 10.729], [5.38, 6.348, 6.611], [3.372, 0.992, 7.745], [2.925, 5.887, 5.368], [3.06, 6.585, 8.47], [6.645, 6.668, 2.316], [11.085, 2.827, 2.995], [3.3, 4.343, 10.612], [4.386, 6.773, 1.477], [4.531, 9.73, 1.481], [2.482, 2.091, 0.647], [9.266, 9.862, 5.243], [0.538, 3.956, 5.581], [5.082, 5.223, 4.193], [7.508, 3.667, 9.663], [4.576, 1.035, 2.41], [7.981, 0.478, 2.607], [6.72, 9.024, 3.72], [5.711, 4.955, 0.341], [8.406, 6.903, 10.388], [5.372, 1.879, 6.342], [1.134, 4.306, 8.319]], "Si": [[4.486, 2.169, 7.699], [10.819, 3.93, 8.665], [2.664, 3.703, 0.728], [9.441, 1.31, 8.054], [6.104, 5.61, 5.414]], "Ta": [[5.194, 5.181, 2.284], [0.04, 10.035, 5.154], [10.322, 5.571, 6.047], [7.268, 5.271, 10.531], [11.06, 10.195, 1.078], [10.999, 9.692, 8.676], [0.942, 2.352, 4.484], [6.942, 1.721, 10.085], [7.053, 2.162, 2.39], [8.15, 8.713, 10.553], [5.587, 8.329, 2.436], [1.691, 7.645, 7.788], [9.777, 1.098, 2.969], [0.966, 6.578, 1.41], [2.607, 7.505, 4.538], [7.186, 2.437, 5.636], [3.133, 10.477, 6.955], [3.221, 0.455, 1.224], [5.192, 9.739, 10.803], [8.146, 8.36, 5.028]], "Zr": [[4.0, 6.221, 10.476], [8.529, 5.884, 2.923], [10.322, 3.845, 1.006], [2.339, 4.473, 6.713], [4.029, 1.414, 4.416], [5.672, 7.883, 7.894]]}}, "structure_relaxed_by_dft": {"cubic_cell_side_angstrom": 11.078, "positions_angstrom": {"O": [[6.48, 1.947, 0.424], [9.074, 9.182, 8.912], [9.453, 4.986, 4.37], [6.398, 8.623, 0.506], [8.934, 7.701, 3.306], [10.47, 10.372, 3.089], [0.289, 8.217, 1.329], [8.643, 2.121, 4.62], [10.287, 3.967, 10.103], [10.293, 0.059, 7.554], [2.803, 2.834, 5.34], [10.511, 2.543, 7.889], [4.045, 8.118, 3.629], [9.133, 9.479, 0.586], [6.98, 4.146, 5.854], [5.789, 6.127, 9.232], [8.956, 1.234, 9.621], [2.026, 6.537, 10.994], [2.977, 8.397, 6.303], [3.547, 3.985, 1.976], [0.883, 6.476, 6.28], [9.233, 7.175, 5.984], [7.202, 6.405, 4.643], [6.497, 8.616, 9.113], [1.89, 9.506, 8.303], [6.187, 1.703, 4.204], [1.052, 8.696, 4.312], [4.087, 8.104, 10.068], [8.677, 2.59, 2.0], [6.753, 10.795, 10.129], [0.085, 8.875, 6.734], [1.844, 6.464, 3.0], [8.242, 4.795, 0.822], [7.993, 1.551, 7.36], [10.84, 1.004, 4.789], [1.524, 10.878, 5.966], [10.287, 5.634, 1.772], [5.439, 1.87, 8.884], [4.544, 9.766, 8.159], [1.111, 4.285, 1.058], [3.857, 3.73, 7.72], [9.628, 4.906, 7.602], [1.77, 10.44, 1.488], [6.631, 8.456, 6.343], [6.524, 3.778, 2.546], [0.199, 10.371, 10.291], [0.281, 7.681, 8.979], [2.326, 1.326, 3.418], [10.447, 0.963, 1.267], [4.099, 10.786, 5.357], [3.847, 0.099, 10.499], [5.373, 6.1, 6.583], [3.223, 1.119, 7.7], [3.038, 5.863, 5.307], [3.107, 6.515, 8.261], [6.519, 6.549, 2.227], [11.014, 2.831, 2.989], [3.174, 4.163, 10.445], [4.26, 6.691, 1.417], [4.476, 9.74, 1.307], [2.414, 1.987, 0.69], [9.098, 9.807, 5.253], [0.581, 3.958, 5.532], [5.076, 5.041, 4.155], [7.463, 3.575, 9.462], [4.744, 1.172, 2.349], [7.906, 0.393, 2.702], [6.591, 8.924, 3.52], [5.58, 4.834, 0.284], [8.276, 6.823, 10.282], [5.279, 1.991, 6.343], [1.079, 4.562, 8.219]], "Si": [[4.402, 2.239, 7.715], [10.683, 4.026, 8.542], [2.543, 3.591, 0.712], [9.484, 1.34, 8.086], [6.108, 5.462, 5.347]], "Ta": [[5.088, 5.072, 2.243], [11.078, 9.996, 5.171], [10.204, 5.62, 5.943], [7.158, 5.168, 10.349], [10.909, 10.113, 1.114], [10.864, 9.609, 8.629], [1.041, 2.378, 4.433], [7.054, 1.577, 9.771], [6.784, 1.912, 2.288], [7.989, 8.654, 10.377], [5.429, 8.253, 2.226], [1.644, 7.588, 7.714], [9.65, 1.121, 3.058], [0.931, 6.473, 1.386], [2.564, 7.47, 4.513], [7.207, 2.321, 5.744], [3.129, 10.439, 6.988], [3.282, 0.384, 1.209], [5.044, 9.653, 10.282], [7.909, 8.343, 4.945]], "Zr": [[3.921, 6.016, 10.331], [8.442, 5.927, 2.842], [10.119, 3.718, 0.99], [2.374, 4.519, 6.639], [4.126, 1.433, 4.463], [5.324, 7.716, 7.749]]}}, "run_times": ["melt and quench on the learned potential PET-MAD-S 1.6 (with VASP's single points, to correct its pressure), 6 runs (96 to 103 atoms): 7,499 to 8,879 s each on 4 vCPUs (AMD EPYC).", "r²SCAN+rVV10 relaxation in VASP, 6 runs (96 to 103 atoms): 305 to 754 s each on 16 vCPUs (AMD EPYC, Intel Xeon).", "r²SCAN response to a field in VASP, 4 runs (96 to 103 atoms): 2,306 to 4,121 s each on 16 vCPUs (AMD EPYC).", "r²SCAN+rVV10 force constants in VASP, 4 runs (96 to 103 atoms): 474 to 856 s each on 16 vCPUs (AMD EPYC, Intel Xeon).", "r²SCAN+rVV10 elastic constants in VASP, 6 runs (96 to 103 atoms): 1,081 to 1,555 s each on 16 vCPUs (AMD EPYC).", "HSE06 levels in VASP, 4 runs (96 to 103 atoms): 205 to 384 s each on 16 vCPUs (AMD EPYC, Intel Xeon).", "r²SCAN optical spectrum in VASP, 4 runs (96 to 103 atoms): 572 to 1,172 s each on 16 vCPUs (AMD EPYC, Intel Xeon).", "r²SCAN response to a field in VASP (again, by damped steps, as the Born charges had missed their sum rule) (96 atoms): 2,810 s on 16 vCPUs (AMD EPYC)."]}